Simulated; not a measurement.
{"reaction": "Rh(thd)(cod) → Rh(thd) + cod", "what": "Loss of cod from (1,5-cyclooctadiene)(2,2,6,6-tetramethyl-3,5-heptanedionato)rhodium as a neutral molecule, in the gas", "ligands": {"thd": "2,2,6,6-tetramethyl-3,5-heptanedionato", "cod": "1,5-cyclooctadiene"}, "about": "Each species is calculated as one uncharged molecule in vacuum, in its lowest form found, whatever its form in a real solid, liquid or vapour. Molecules are chosen to fill series, and some have never been made.", "series": ["Loss of cod from Rh(cod)Z as a neutral molecule, in the gas"], "method": {"program": "The DFT code, in Gaussian basis sets, with all electrons and scalar relativity (X2C).", "structures": "Shapes, conformers and spins were searched with the learned potential OrbMol-v2. The lowest few of each spin were then relaxed in PBE0-D3(BJ), which also gave the harmonic vibrations. That used x2c-TZVPPall on C and H, and the energies' basis on other atoms.", "energies": "Single points on those structures, each with a search for lower electronic states, in x2c-TZVPPall (quadruple zeta from K on) with added diffuse functions, and with no counterpoise correction. Open shells are unrestricted, and so is a singlet where that lowers it. Each species has the spin that is lowest in ωB97M-V, which is the main method. ωB97M(2) is a double hybrid. Its second-order term can fail badly for a partly filled d shell, above all in the first row.", "thermal_terms": "An ideal gas at 1 bar, of rigid rotors with PBE0-D3(BJ)'s unscaled harmonic vibrations. The entropy of modes under about 100 cm⁻¹ is damped by Grimme's formula. Only one conformer counts, so entropies and free energies of floppy molecules are rough. All the methods share these terms, and the spin–orbit shift.", "charges_and_bond_orders": "Intrinsic charges and spin populations come from the DFT code's own form of intrinsic atomic orbitals, and bond orders are Wiberg–Mayer indices in similar orbitals.", "spin_orbit_coupling": "Its shift is that of self-consistent two-component PBE0, in a triple-zeta basis with spin–orbit core potentials on heavy atoms. A light degenerate radical has its first-order lowering instead, and a free F, Cl or Br atom has its hydride's shift plus that lowering (an atom's from the DFT code's built-in PBE atom)."}, "check_against_measurements": "This reaction counts as unchecked, as the check had too few cases like it. On 25 measured binding enthalpies of neutral ligands (mostly CO on transition metals, and amines and ethers on group 13), ωB97M-V is off by a mean of 13 kJ/mol (12%), and misses the marks that were set beforehand.", "check_of_the_search": "Of 139 random reactions that were searched again, with 2.5 times the effort and other random starts, 0 of 263 species and 2 of 32 saddles came out over 4 kJ/mol lower. The largest fall in a barrier was 41 kJ/mol (13%). The reaction enthalpies moved by a mean of 0.1 kJ/mol (0.04%). That leaves out 1 whose repeat hadn't ended.", "doubts": ["Some of these results are doubtful; see the notes after them."], "products_less_reactants": {"enthalpy_at_298_K_kJ_per_mol": {"ωB97M-V": 353.2, "PBE0-D3(BJ)": 373.2, "r²SCAN-D4": 400.2, "ωB97M(2)": 403.9}, "agreement": "The 4 values agree on its sign. They span 51 kJ/mol, or 14% of ωB97M-V's.", "its_parts_kJ_per_mol": {"ωB97M-V electronic energy": 362.2, "spin–orbit shift": -2.9, "PBE0-D3(BJ) zero-point energy": -8.5, "heating to 298 K": 2.3}, "PBE0-D3(BJ)_entropy_at_298_K_J_per_mol_K": 216, "ωB97M-V_Gibbs_energy_at_1_bar_kJ_per_mol": {"298 K": 289, "500 K": 243, "700 K": 199}, "D3(BJ)_dispersion's_part_of_PBE0's_value_kJ_per_mol": 25.7}, "the_broken_bond_in_PBE0-D3(BJ)": {"ligand": "cod", "binds": "by 4 of its 4 possible donor atoms", "distances_Å": {"Rh–C": [2.087, 2.088, 2.102, 2.103]}, "sum_of_those_bonds'_orders": 2.06, "ligand's_intrinsic_charge_e": -0.15, "ligand's_Bader_charge_e": -0.07, "electronic_energy_to_part_the_unrelaxed_fragments_kJ_per_mol": 486, "their_relaxation_afterwards_kJ_per_mol": {"the rest": -13, "the ligand": -90}}, "ceilings_on_the_rate": {"method": "A rough ceiling, as no path was searched: the equilibrium constant, times the rate at which the two products would rejoin if every collision of hard spheres 5 Å across did so, and at most kT/h. A barrier to rejoining, a change of spin or the need to line up makes the real rate lower, perhaps by powers of ten. It's the forward rate alone, in the high-pressure limit, so a small molecule at a reactor's pressure can be far slower, and a surface far faster. The rates aren't checked against measurements, and an error of 10 kJ/mol changes one 8-fold at 300 °C. The methods share their entropies, whose error can be tenfold too, and isn't in the spread.", "200 °C": {"log10_of_the_rate_per_s": {"ωB97M-V": -17.9, "PBE0-D3(BJ)": -20.1, "r²SCAN-D4": -23.1, "ωB97M(2)": -23.5}, "spread_across_methods_in_powers_of_ten": 5.6, "in_ωB97M-V": {"set_by": "the products' parting", "ΔH_kJ_per_mol": 352, "log10_of_the_prefactor_of_exp(−ΔH/RT)_per_s": 20.9}}, "300 °C": {"log10_of_the_rate_per_s": {"ωB97M-V": -11.1, "PBE0-D3(BJ)": -12.9, "r²SCAN-D4": -15.4, "ωB97M(2)": -15.7}, "spread_across_methods_in_powers_of_ten": 4.6, "in_ωB97M-V": {"set_by": "the products' parting", "ΔH_kJ_per_mol": 350, "log10_of_the_prefactor_of_exp(−ΔH/RT)_per_s": 20.8}}, "400 °C": {"log10_of_the_rate_per_s": {"ωB97M-V": -6.3, "PBE0-D3(BJ)": -7.9, "r²SCAN-D4": -10.0, "ωB97M(2)": -10.3}, "spread_across_methods_in_powers_of_ten": 3.9, "in_ωB97M-V": {"set_by": "the products' parting", "ΔH_kJ_per_mol": 349, "log10_of_the_prefactor_of_exp(−ΔH/RT)_per_s": 20.7}}}, "species": [{"species": "Rh(thd)(cod)", "name": "(1,5-cyclooctadiene)(2,2,6,6-tetramethyl-3,5-heptanedionato)rhodium", "formula": "C19H31O2Rh", "spin": "singlet", "spins_tried": ["singlet", "triplet"], "starts_relaxed": {"by the learned potential": 58, "by DFT, until clearly higher": 4}, "in_PBE0-D3(BJ)": {"bonds_to_the_centre": [{"ligand": "thd", "count": 1, "binds": "by 2 of its 2 possible donor atoms", "distances_Å": {"Rh–O": [2.032, 2.032]}, "sum_of_those_bonds'_orders": 0.69, "ligand's_intrinsic_charge_e": -0.52}, {"ligand": "cod", "count": 1, "binds": "by 4 of its 4 possible donor atoms", "distances_Å": {"Rh–C": [2.087, 2.088, 2.102, 2.103]}, "sum_of_those_bonds'_orders": 2.06, "ligand's_intrinsic_charge_e": -0.15}], "angles_degrees": {"O–Rh–O": [90], "O–Rh–cod": [135]}, "centre's_charge_e": {"intrinsic": 0.67, "Bader": 0.7}, "dipole_moment_D": 0.44, "highest_filled_level_eV": -5.79, "orbital_gap_eV": 4.8, "zero_point_energy_kJ_per_mol": 1225.0, "entropy_at_298_K_J_per_mol_K": 659, "strongest_harmonic_infrared_bands_[cm⁻¹,km/mol]": [[1468, 149], [1568, 452], [1629, 560], [3047, 160], [3122, 197]], "atoms_Å": "Rh 0.000 0.000 0.000; C 4.074 -2.594 2.670; C 2.736 -1.876 2.778; C 1.700 -2.831 3.379; C 2.892 -0.655 3.688; C 2.181 -1.388 1.438; O 1.080 -0.771 1.539; C 2.871 -1.636 0.248; C 2.466 -1.263 -1.037; C 3.330 -1.594 -2.255; C 3.692 -0.269 -2.933; C 2.482 -2.439 -3.209; C 4.609 -2.349 -1.920; O 1.399 -0.646 -1.325; H 4.397 -2.903 3.666; H 4.006 -3.492 2.052; H 4.850 -1.947 2.257; H 0.735 -2.336 3.483; H 2.031 -3.165 4.365; H 1.569 -3.713 2.748; H 3.231 -0.971 4.678; H 1.944 -0.130 3.795; H 3.629 0.043 3.284; H 3.803 -2.166 0.328; H 4.266 -0.462 -3.842; H 2.793 0.286 -3.199; H 4.300 0.355 -2.274; H 2.212 -3.393 -2.750; H 3.047 -2.649 -4.120; H 1.566 -1.915 -3.477; H 5.163 -2.544 -2.841; H 4.402 -3.312 -1.450; H 5.261 -1.773 -1.259; C -1.687 2.441 0.618; C -1.046 2.672 -0.754; C -0.640 1.386 -1.424; C -1.431 0.236 -1.521; C -2.853 0.146 -1.009; C -2.907 -0.419 0.413; C -1.690 -0.057 1.223; C -1.117 1.216 1.302; H -1.522 3.316 1.248; H -2.770 2.338 0.526; H -0.143 3.273 -0.628; H -1.713 3.254 -1.402; H 0.178 1.478 -2.134; H -1.159 -0.480 -2.292; H -3.321 1.131 -1.051; H -3.437 -0.491 -1.676; H -2.952 -1.510 0.362; H -3.824 -0.100 0.925; H -1.450 -0.752 2.024; H -0.469 1.408 2.152"}}, {"species": "Rh(thd)", "name": "(2,2,6,6-tetramethyl-3,5-heptanedionato)rhodium", "formula": "C11H19O2Rh", "spin": "singlet", "⟨S²⟩_in_ωB97M-V": 0.167, "spins_tried": ["singlet", "triplet", "quintet"], "electronic_energies_of_other_low_spins_over_this_one_kJ_per_mol": {"triplet": {"ωB97M-V": 7.8, "PBE0-D3(BJ)": 7.7, "r²SCAN-D4": 17.7, "ωB97M(2)": 21.6}}, "starts_relaxed": {"by the learned potential": 82, "by DFT, until clearly higher": 5}, "in_PBE0-D3(BJ)": {"bonds_to_the_centre": [{"ligand": "thd", "count": 1, "binds": "by 2 of its 2 possible donor atoms", "distances_Å": {"Rh–O": [1.932, 1.932]}, "sum_of_those_bonds'_orders": 1.18, "ligand's_intrinsic_charge_e": -0.41}], "angles_degrees": {"O–Rh–O": [98]}, "centre's_charge_e": {"intrinsic": 0.41, "Bader": 0.56}, "centre's_intrinsic_spin_population": 0.0, "dipole_moment_D": 0.88, "highest_filled_level_eV": -5.27, "orbital_gap_eV": 3.76, "zero_point_energy_kJ_per_mol": 741.8, "entropy_at_298_K_J_per_mol_K": 526, "strongest_harmonic_infrared_bands_[cm⁻¹,km/mol]": [[1456, 148], [1556, 380], [1570, 160], [3048, 149], [3122, 162]], "atoms_Å": "Rh 0.000 0.000 0.000; C 1.440 -4.325 -2.838; C 1.021 -3.802 -1.471; C -0.262 -4.513 -1.034; C 2.136 -4.091 -0.462; C 0.751 -2.297 -1.449; O 0.401 -1.865 -0.305; C 0.889 -1.517 -2.601; C 0.678 -0.141 -2.732; C 0.874 0.570 -4.071; C 1.943 1.649 -3.875; C 1.306 -0.360 -5.196; C -0.456 1.230 -4.448; O 0.317 0.641 -1.795; H 1.613 -5.401 -2.771; H 2.366 -3.863 -3.185; H 0.666 -4.162 -3.591; H -1.074 -4.323 -1.739; H -0.092 -5.592 -0.994; H -0.578 -4.174 -0.048; H 2.326 -5.165 -0.417; H 1.858 -3.744 0.533; H 3.064 -3.593 -0.752; H 1.194 -2.036 -3.492; H 2.903 1.204 -3.604; H 2.078 2.209 -4.803; H 1.654 2.344 -3.087; H 2.263 -0.839 -4.984; H 1.423 0.221 -6.113; H 0.564 -1.137 -5.390; H -0.341 1.786 -5.381; H -0.783 1.917 -3.670; H -1.236 0.480 -4.594"}}, {"species": "cod", "name": "1,5-cyclooctadiene", "formula": "C8H12", "smiles": "C1=C\\CC/C=C\\CC/1", "spin": "singlet"}], "notes_on_the_results": {"doubts": ["Without the double hybrid the functionals' values of the reaction energy still span 47 kJ/mol, and no CCSD(T) decides between them.", "In ωB97M-V, Rh(thd) is a mixture of spins (⟨S²⟩ is 0.17, against 0.00 for a pure singlet), and its energy isn't corrected for that.", "In ωB97M-V the triplet of Rh(thd) is only 8 kJ/mol higher, which is too little to be sure of its spin.", "The DFT code warned of Rh(thd) in r²SCAN-D4 (unstable start), so that method's value is less sure."]}, "run_times": ["search over shapes, conformers and spins, with the learned potential OrbMol-v2, 3 runs (20 to 53 atoms): 30 to 1,037 s each on 4 vCPUs (AMD EPYC).", "PBE0-D3(BJ) relaxations and vibrations, in the DFT code (53 atoms): 1,177 s on 32 vCPUs (AMD EPYC).", "single points in four functionals, with PBE0's charges and bond orders, in the DFT code (53 atoms): 732 s on 32 vCPUs (AMD EPYC).", "PBE0-D3(BJ) relaxations and vibrations, in the DFT code (33 atoms): 2,456 s on 16 vCPUs (AMD EPYC).", "single points in four functionals, with PBE0's charges and bond orders, in the DFT code, 2 runs (33 atoms): 646 to 675 s each on 16 vCPUs (AMD EPYC).", "PBE0-D3(BJ) relaxations and vibrations, in the DFT code (20 atoms): 44 s on 8 vCPUs (AMD EPYC).", "single points in four functionals, with PBE0's charges and bond orders, in the DFT code (20 atoms): 51 s on 8 vCPUs (AMD EPYC).", "PBE0 single points without and with spin–orbit coupling, in the DFT code, 2 runs (33 to 53 atoms): 83 to 452 s each on 16 vCPUs (AMD EPYC).", "PBE0 single points without and with spin–orbit coupling, in the DFT code (20 atoms): 7 s on 8 vCPUs (AMD EPYC).", "PBE0-D3(BJ) single points of the two unrelaxed fragments, in the DFT code (33 atoms): 121 s on 16 vCPUs (AMD EPYC)."]}